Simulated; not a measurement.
{"formula": "CsIn2Br3", "space_group": "Pmc2_1", "property": "orbital make-up of the electronic states", "method": {"name": "r²SCAN+rVV10, with Löwdin's projections of the states", "program": "our DFT code", "known_error": "In our tests on 61 crystals, our DFT code and VASP agreed within 0.05 eV on a centre and 1 point on a share nine times in ten, but another choice of orbitals often changes a share by 10 to 60% of itself, and typically moves a centre by 0.1 eV, or by 0.3 for an early metal's d and 0.7 for a metal's p."}, "notes": ["Our DFT code projects the states on free atoms' orbitals, made orthogonal by Löwdin's method, and our own script averages over energy, so counts and shares are approximate.", "A shell's centre is the mean energy of the middle 80% of its filled states, over all its element's atoms, and its marks are the means around their 10% and 90% points. Its count includes its share of the bonds, so a formally empty shell has one too.", "Energies are from the valence-band top, and states are counted down to −17 eV. A shell may have gaps between its marks, so its centre is a mean and needn't be a level. Weight in a distant band can pull a mark far out, and the centre too.", "The shares of the highest filled and the lowest empty state are means over any states that are degenerate with them. Those within 0.3 eV can differ, since a flatter band nearby can outweigh that state.", "The rest of the states lies in shells that aren't named, such as most elements' outer s, or in no orbital, as between the atoms. Most metals' empty p shells aren't projected on, so their neighbours' counts and shares take in part of that weight.", "The empty d shell of Cs isn't projected on, so the other atoms' shares take in part of that weight.", "These states are calculated without spin–orbit coupling, which would split Br 4p, Cs 5p and In 5p.", "The remaining notes are on the crystal's structure and ground state.", "The gap of a halide in r²SCAN+rVV10 is typically 25 to 35% too narrow, by our tests."], "values": {"filled_shells": {"Cs 5p": {"electrons_per_atom": 6.0, "centre_eV": -8.25, "lower_mark_eV": -8.4, "upper_mark_eV": -8.1}, "In 5s": {"electrons_per_atom": 1.7, "centre_eV": -3.1, "lower_mark_eV": -5.6, "upper_mark_eV": -0.3}, "In 5p": {"electrons_per_atom": 1.1, "centre_eV": null, "lower_mark_eV": null, "upper_mark_eV": -1.3}, "Br 4p": {"electrons_per_atom": 5.5, "centre_eV": -2.66, "lower_mark_eV": -4.2, "upper_mark_eV": -1.5}}, "shares_within_0.3_eV_of_the_valence_band_top_percent": {"In 5s": 53, "Br 4p": 39, "In 5p": 6, "the rest": 3}, "shares_within_0.3_eV_of_the_conduction_band_bottom_percent": {"In 5p": 73, "Br 4p": 9, "In 5s": 8, "the rest": 11}, "shares_of_the_highest_filled_state_percent": {"In 5s": 50, "Br 4p": 41, "In 5p": 7, "the rest": 3}, "shares_of_the_lowest_empty_state_percent": {"In 5p": 74, "In 5s": 9, "Br 4p": 6, "the rest": 12}}, "structure": {"cell": {"a": 4.408, "b": 11.27, "c": 8.726}, "sites": [["Cs", "2a", 0, 0.1142, 0], ["In", "2a", 0, 0.2809, 0.4684], ["In", "2b", 0.5, 0.4888, 0.3757], ["Br", "2a", 0, 0.4205, 0.1075], ["Br", "2b", 0.5, 0.1041, 0.3298], ["Br", "2b", 0.5, 0.2785, 0.7478]], "relaxed_in": "r²SCAN+rVV10", "starting_structure": "a calculated one from the Alexandria database"}, "ground_state": {"method": "r²SCAN+rVV10", "program": "our DFT code", "energy_above_hull_meV_per_atom": 46, "magnetic_order": "none"}, "notes_on_the_results": {"notes": ["Part of In 5p lies far down, among the s bands, which pull its lower mark down to −14.4 eV, and can pull its centre too, which comes out at −4.40 eV, so neither is given as a value.", "The highest energy at which Cs 5p holds most of the states is −8.01 eV, and the next band begins 1.90 eV above that."]}, "run_times": {"this_property": ["Our DFT code, r²SCAN+rVV10 single point with density of states (12 atoms, 54 k-points, 455-point k-mesh for the density of states): 61 s on 16 vCPUs (Intel Xeon)."]}}